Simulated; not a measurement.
{"formula": "MgCuAs", "space_group": "P4/nmm", "property": "point defect", "of": {"defect": "Mg on Cu's site"}, "method": {"name": "HSE06 supercell at one k-point, with the atoms held where r²SCAN left them after a search in PBEsol, and corrected for its size", "program": "VASP 6.6.1, with our DFT code for the band gap and the permittivities, and pydefect 0.10.1 for the correction"}, "notes": ["Only the nearest neighbours are listed, so longer bonds may be left out.", "A shallow level's depth isn't the hybrid's own, since the model takes its mass and permittivity from the study in r²SCAN.", "The remaining notes are on the crystal's structure and ground state.", "A real form can lie above another if it is made at high pressure or temperature. DFT can also misrank two forms, as r²SCAN puts rutile above anatase, and hcp Co above bcc."], "caution": "Some of these results are doubtful; see the notes after them.", "structure": {"origin_choice": 2, "cell": {"a": 3.961, "c": 6.266}, "sites": [["Mg", "2c", 0.25, 0.25, 0.3209], ["Cu", "2a", 0.75, 0.25, 0], ["As", "2c", 0.25, 0.25, 0.7466]], "relaxed_in": "r²SCAN", "starting_structure": "a calculated one from the Materials Project"}, "values": {"host_band_gap_eV": 0.23, "stable_charges": [1, 0], "further_charges_may_be_stable": true, "transition_levels": [{"charges": "+1/0", "above_valence_band_eV": 0.22, "below_conduction_band_eV": 0.01, "kind": "shallow donor"}]}, "ground_state": {"method": "r²SCAN", "program": "our DFT code", "energy_above_hull_meV_per_atom": 22, "magnetic_order": "none"}, "notes_on_the_results": {"notes": ["Charges from +1 to −1 were calculated, in a supercell of 48 atoms whose images lie 10.1 Å apart. There, at one mean-value k-point, away from Γ, VASP relaxed ten defect structures with PBEsol, and then, with r²SCAN, the best at each charge that the defect held. A relaxation stops, often at its first step in the second functional, once it is predicted to gain under 4 meV more in the first or 8 meV in the second, and that gain is counted. One that runs out of steps may have up to 50 meV left. The size correction (after Kumagai and Oba) uses a static permittivity of 22 to 26 by axis, from our DFT code's perturbation theory with r²SCAN. That functional gives this crystal a direct gap of only 0.12 eV, so the permittivity is a rough one, from a coarse k-mesh that avoids the points of high symmetry.", "VASP then ran HSE06 on two of the defect's structures and on the perfect cell, with the atoms held. Those are the states that were stable in r²SCAN or might become so, and the hybrid hasn't tested any other charge. The valence-band top is the perfect cell's highest level, moved by r²SCAN's step from its k-point to the true top, and the gap of 0.2 eV is HSE06's by our DFT code.", "As the Fermi level rises through the gap, the defect's charge goes from +1 to 0. (+1/0) is shallow: no deeper state of its electron was found, and a hydrogen-like model with a calculated band mass of 0.5 free-electron masses binds it by roughly 0.011 eV. No negative state was found to be stable in the gap.", "Counting from the valence-band top, the study from r²SCAN's energies, in the same gap, has (+1/0) shallow, about 0.011 eV from the conduction-band bottom by a hydrogen-like model.", "At a charge of +1, it has 4 As at 2.54 Å, 4 Cu at 2.81 Å and 4 Mg at 2.98 Å, where Cu had 4 As at 2.54 Å, 4 Cu at 2.80 Å and 4 Mg at 2.82 Å.", "In HSE06 some of the charge is in a band at a charge of 0, so that state is left out.", "At a charge of −1 the extra electrons spread widely from each of the search's usual starting structures that settled in PBEsol, whose conduction band lies too low. So four distorted starting structures were relaxed again at a k-point where that band lies 0.89 eV higher. None gave a settled structure with those electrons localised in the gap. A DX centre isn't ruled out.", "These further numbers aren't settled. A state at a charge of 0 isn't counted, since some of the charge is in a band. If it is counted, then by HSE06's own states, at +1 and 0, (+1/0) lies 0.13 eV inside the conduction band. The energy of so spread an electron depends on the cell. At its one k-point, the perfect crystal's lowest empty level lies 0.47 eV above the conduction-band bottom, and the electron gains up to 0.17 eV by exchange with itself.", "The remaining notes are on the crystal's structure and ground state.", "Another structure of this formula, in space group Pnma, lies 7 meV per atom below the crystal.", "In r²SCAN, a gap as narrow as this crystal's is often half the real one, or less."], "on_the_method": {"known_error": "This sort of defect wasn't checked systematically, but donors' levels deeper than 0.1 eV were 0.3 eV from measured ones on average, and anion vacancies' 0.5 eV."}}, "run_times": {"this_property": ["Our DFT code, r²SCAN single point (6 atoms, 96 k-points): 6 s on 4 vCPUs (AMD EPYC).", "Our DFT code, HSE06 single point with band energies, 2 runs (6 atoms, 245 k-points, bands at 5 k-points): 74 s to 1.7 min each on 16 vCPUs (AMD EPYC).", "Our DFT code, r²SCAN single point with band energies (6 atoms, 216 k-points, bands at 4 k-points): 7 s on 4 vCPUs (AMD EPYC).", "Our DFT code, r²SCAN DFPT permittivity and Born charges with their ground state (6 atoms, 108 k-points): 3.4 min on 4 vCPUs (AMD EPYC).", "Our DFT code, r²SCAN DFPT Γ-point phonons with their ground state (6 atoms, 108 k-points): 4.2 min on 4 vCPUs (AMD EPYC).", "pydefect, finite-size charge corrections, 10 runs: 2 to 3 s each on 4 vCPUs (AMD EPYC), summing to 22 s.", "Its runs, timed or not, include those on the perfect crystal, and the semilocal search for the defect's structures."]}}